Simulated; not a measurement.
{"material": "Ru(0001) on La₂SiO₅(−101) (X1 oxyorthosilicate structure)", "family": "metal films on oxides and halides", "design": {"metal": "Ru(0001)", "substrate": "La2SiO5(-101)"}, "interface": "Ru(0001) on La₂SiO₅(−101) (X1 oxyorthosilicate structure)", "metal_structure": "hcp", "model": "A clean film on a clean face, at 0 K. It is strained to a common cell with at least six of its atoms to a layer, and never to a smaller one or a multiple of that, even where the two lattices match, so it usually meets the face at many different sites. The work of adhesion is the work to part them, or twice the metal's surface energy if that is less. The contact angle follows from it by the Young–Dupré equation.", "method": "r²SCAN+rVV10 with PAW at 450 eV, in the DFT code. The learned potential PET-MAD searched for the face's reconstruction and the film's placing, and DFT relaxed the lowest that it found, with the ceramic's lower half held and the film's outer layers rigid. There is no dipole correction. Each material's crystal and surface energy, and an insulator's band edges, were calculated once beforehand, and aren't among this design's timed runs.", "check_against_measurements": {"summary": "The work of adhesion was compared with published wetting, mostly read at second hand (Harding 1970, Ogino 1973, Li 1992, Gladkikh 2015, and others). Nearly all is of liquid drops, whose works were divided by 0.78, the median ratio of the liquids' measured tensions to the calculated surface energies. On 46 pairs, changes were 0.73 J/m² off, against 0.84 for predicting none, but changes of substrate alone were no better than predicting none, and Fe, Co and Ni on silica came out about 1 J/m² too low. So the least change is supported only for a change of metal. A single contact angle, fitted to all pairs, does better, at 0.60. Pairs that reacted in the laboratory were left out, though some are allowed here, such as Ti on MgO. The angle was not scored, and the height and the barrier are unchecked. Three pairs that were found later, on Y₂O₃ and BaTiO₃, were missed by 0.4 to 0.6 J/m², and leave those figures nearly as they are. Only 16 of the listed crystals were compared, so the rest are unchecked, as are films of Sb, Bi and compounds.", "properties": {"work of adhesion": {"bar": "missed, with an error in a change of 0.73 J/m² where at most 0.45 was allowed, and 73% of signs right where 80% were needed", "least_change_taken_as_resolved": "0.8 J/m²"}}, "failed": {"a work of adhesion's change between two substrates": "an error in a change of 0.68 J/m², against a bar of 0.45 and 0.60 for predicting no change"}}, "work_of_adhesion_J_per_m2": 1.35, "work_to_part_J_per_m2": 1.35, "work_to_part_before_sides_relax_J_per_m2": 1.59, "work_to_part_by_PET_MAD_J_per_m2": 0.89, "contact_angle_degrees": 126, "metal_surface_energy_J_per_m2": 3.24, "ceramic_surface_energy_mean_of_both_faces_J_per_m2": 0.92, "first_layer_above_highest_ceramic_atom_angstrom": 2.05, "first_layer_to_nearest_ceramic_atom": {"Ru–O": {"least_angstrom": 2.08, "mean_angstrom": 2.73}, "Ru–La": {"least_angstrom": 2.95, "mean_angstrom": 3.44}, "Ru–Si": {"least_angstrom": 3.28, "mean_angstrom": 3.92}}, "in_the_top_angstrom_of_a_cell_of_the_bare_face": "5 O and 2 La", "area_angstrom2": 72.4, "film_principal_strains": [0.0595, -0.0125], "angle_as_laid_between_film_shortest_in_plane_bond_and_face_shortest_repeat_degrees": 18.0, "k_mesh": [4, 3, 1], "electron_barrier_with_HSE06_edges_eV": 2.8, "ceramic_HSE06_gap_on_its_mesh_eV": 6.28, "barrier_range_over_the_middle_atoms_eV": 0.36, "barrier_definition": "The bulk's HSE06 conduction edge, lined up on the electrostatic potential at the slab's middle atoms, less the slab's r²SCAN+rVV10 Fermi level. The range is the span of those atoms' line-ups. That span is between single sites of a thin, relaxed slab, and isn't the mean's error. In 173 test designs the innermost atoms alone moved the mean by at most about 0.25 eV.", "bulk_HSE06_and_r2SCAN_edges_seconds_on_16_CPUs": 377, "crystals": ["La₂SiO₅ is indexed in P21/c, with a = 9.288 Å, b = 7.463 Å, c = 7.031 Å, β = 108.5°, as DFT relaxed it. It started from the Materials Project's entry mp-5152, which PET-MAD relaxed first."], "structure_relaxed_by_PET_MAD": {"cell_angstrom": [[0.0, 7.463, 0.0], [-9.705, 0.0, 0.0], [0.0, 0.0, 30.993]], "elements": ["O", "O", "O", "O", "O", "La", "La", "Si", "Si", "La", "La", "O", "O", "O", "O", "O", "O", "O", "O", "O", "O", "La", "La", "Si", "Si", "La", "La", "O", "O", "O", "O", "O", "O", "O", "O", "O", "O", "La", "La", "Si", "Si", "La", "La", "O", "O", "O", "O", "O", "O", "O", "O", "O", "O", "La", "La", "Si", "Si", "La", "La", "O", "O", "O", "O", "O", "Ru", "Ru", "Ru", "Ru", "Ru", "Ru", "Ru", "Ru", "Ru", "Ru", "Ru", "Ru", "Ru", "Ru", "Ru", "Ru", "Ru", "Ru", "Ru", "Ru", "Ru", "Ru", "Ru", "Ru", "Ru", "Ru", "Ru", "Ru", "Ru", "Ru", "Ru", "Ru", "Ru", "Ru", "Ru", "Ru", "Ru", "Ru", "Ru", "Ru", "Ru", "Ru", "Ru", "Ru"], "positions_angstrom": [[-1.15, 0.616, 5.5], [-4.599, 3.894, 5.762], [-7.136, 2.738, 5.928], [-2.465, 5.598, 6.047], [-7.154, 6.542, 6.165], [-2.511, 2.685, 6.361], [-8.574, 0.905, 6.425], [-1.699, 6.926, 6.542], [-5.698, 3.066, 6.633], [-8.412, 4.7, 6.858], [-4.842, 6.151, 6.825], [-0.263, 2.878, 7.126], [-4.922, 1.775, 7.206], [-0.341, 6.518, 7.402], [-2.771, 0.322, 7.454], [-6.142, 4.211, 7.765], [-2.663, 3.203, 8.635], [-6.057, 7.144, 8.937], [-8.469, 0.986, 8.927], [-3.936, 5.603, 9.116], [-8.627, 4.664, 9.195], [-3.975, 1.092, 9.443], [-0.358, 2.798, 9.576], [-3.194, 4.318, 9.734], [-7.126, 0.577, 9.789], [-0.274, 6.537, 9.946], [-6.35, 4.889, 10.086], [-1.666, 0.945, 10.34], [-6.379, 1.868, 10.385], [-1.83, 4.703, 10.556], [-4.241, 3.455, 10.637], [-7.688, 6.955, 10.896], [-4.141, 0.533, 11.864], [-7.558, 4.008, 12.112], [-0.249, 2.747, 12.161], [-5.434, 5.634, 12.364], [-0.431, 6.523, 12.397], [-5.45, 2.579, 12.696], [-1.832, 0.949, 12.765], [-4.665, 6.901, 12.975], [-8.608, 3.141, 13.012], [-1.759, 4.648, 13.132], [-7.858, 6.387, 13.26], [-3.201, 2.797, 13.583], [-7.861, 1.868, 13.648], [-3.29, 6.49, 13.773], [-5.675, 0.301, 13.932], [-9.179, 4.252, 14.086], [-5.652, 3.099, 15.083], [-8.96, 7.236, 15.303], [-1.657, 1.078, 15.295], [-6.928, 5.57, 15.402], [-1.852, 4.622, 15.555], [-6.874, 1.141, 16.066], [-3.29, 2.798, 16.031], [-6.132, 4.345, 16.05], [-0.356, 0.616, 16.156], [-3.214, 6.526, 16.297], [-9.34, 4.78, 16.418], [-4.538, 0.881, 16.876], [-9.301, 1.848, 16.881], [-4.73, 4.777, 16.742], [-7.207, 3.558, 17.007], [-0.968, 6.89, 17.11], [-10.955, 7.146, 19.158], [-10.143, 4.505, 19.263], [-9.228, 9.276, 19.094], [-13.717, 8.051, 19.033], [-12.708, 5.108, 19.237], [-11.889, 10.033, 19.197], [-16.313, 8.544, 19.254], [-15.385, 5.898, 19.154], [-14.512, 10.62, 19.256], [-18.02, 6.56, 19.219], [-17.113, 3.835, 19.124], [-12.131, 8.337, 21.165], [-11.246, 5.69, 21.257], [-10.333, 10.338, 21.232], [-14.744, 9.005, 21.24], [-13.895, 6.388, 21.186], [-12.988, 3.591, 21.283], [-17.438, 9.766, 21.202], [-16.51, 6.949, 21.24], [-15.662, 4.338, 21.228], [-9.486, 7.743, 21.206], [-18.267, 4.922, 21.236], [-10.97, 7.226, 23.365], [-10.088, 4.512, 23.365], [-9.206, 9.261, 23.365], [-13.617, 7.904, 23.365], [-12.735, 5.19, 23.365], [-11.852, 9.94, 23.365], [-16.264, 8.583, 23.365], [-15.382, 5.869, 23.365], [-14.499, 10.618, 23.365], [-18.028, 6.547, 23.365], [-17.146, 3.834, 23.365], [-12.147, 8.356, 25.493], [-11.264, 5.643, 25.493], [-10.382, 10.392, 25.493], [-14.793, 9.035, 25.493], [-13.911, 6.321, 25.493], [-13.029, 3.607, 25.493], [-17.44, 9.713, 25.493], [-16.558, 7.0, 25.493], [-15.676, 4.286, 25.493], [-9.5, 7.678, 25.493], [-18.322, 4.964, 25.493]]}, "structure_relaxed_by_DFT": {"cell_angstrom": [[0.0, 7.463, 0.0], [-9.705, 0.0, 0.0], [0.0, 0.0, 30.993]], "elements": ["O", "O", "O", "O", "O", "La", "La", "Si", "Si", "La", "La", "O", "O", "O", "O", "O", "O", "O", "O", "O", "O", "La", "La", "Si", "Si", "La", "La", "O", "O", "O", "O", "O", "O", "O", "O", "O", "O", "La", "La", "Si", "Si", "La", "La", "O", "O", "O", "O", "O", "O", "O", "O", "O", "O", "La", "La", "Si", "Si", "La", "La", "O", "O", "O", "O", "O", "Ru", "Ru", "Ru", "Ru", "Ru", "Ru", "Ru", "Ru", "Ru", "Ru", "Ru", "Ru", "Ru", "Ru", "Ru", "Ru", "Ru", "Ru", "Ru", "Ru", "Ru", "Ru", "Ru", "Ru", "Ru", "Ru", "Ru", "Ru", "Ru", "Ru", "Ru", "Ru", "Ru", "Ru", "Ru", "Ru", "Ru", "Ru", "Ru", "Ru", "Ru", "Ru", "Ru", "Ru"], "positions_angstrom": [[-1.15, 0.616, 5.5], [-4.599, 3.894, 5.762], [-7.136, 2.738, 5.928], [-2.465, 5.598, 6.047], [-7.154, 6.542, 6.165], [-2.511, 2.685, 6.361], [-8.574, 0.905, 6.425], [-1.699, 6.926, 6.542], [-5.698, 3.066, 6.633], [-8.412, 4.7, 6.858], [-4.842, 6.151, 6.825], [-0.263, 2.878, 7.126], [-4.922, 1.775, 7.206], [-0.341, 6.518, 7.402], [-2.771, 0.322, 7.454], [-6.142, 4.211, 7.765], [-2.663, 3.203, 8.635], [-6.057, 7.144, 8.937], [-8.469, 0.986, 8.927], [-3.936, 5.603, 9.116], [-8.627, 4.664, 9.195], [-3.975, 1.092, 9.443], [-0.358, 2.798, 9.576], [-3.194, 4.318, 9.734], [-7.126, 0.577, 9.789], [-0.274, 6.537, 9.946], [-6.35, 4.889, 10.086], [-1.666, 0.945, 10.34], [-6.379, 1.868, 10.385], [-1.83, 4.703, 10.556], [-4.241, 3.455, 10.637], [-7.688, 6.955, 10.896], [-4.125, 0.518, 11.842], [-7.531, 4.001, 12.108], [-0.224, 2.726, 12.16], [-5.444, 5.626, 12.363], [-0.418, 6.521, 12.388], [-5.429, 2.578, 12.686], [-1.828, 0.933, 12.744], [-4.656, 6.892, 12.956], [-8.582, 3.132, 13.006], [-1.734, 4.638, 13.113], [-7.824, 6.361, 13.256], [-3.172, 2.79, 13.555], [-7.814, 1.876, 13.656], [-3.287, 6.468, 13.758], [-5.656, 0.317, 13.904], [-9.143, 4.253, 14.077], [-5.573, 3.174, 15.095], [-8.941, 7.223, 15.28], [-1.661, 1.04, 15.261], [-6.811, 5.634, 15.44], [-1.867, 4.621, 15.517], [-6.865, 1.159, 16.007], [-3.26, 2.77, 15.992], [-6.105, 4.363, 16.104], [-0.346, 0.604, 16.118], [-3.208, 6.504, 16.259], [-9.338, 4.79, 16.394], [-4.527, 0.874, 16.823], [-9.305, 1.846, 16.836], [-4.761, 4.724, 16.982], [-7.235, 3.557, 16.983], [-0.964, 6.895, 17.091], [-10.973, 7.137, 19.139], [-10.179, 4.471, 19.201], [-9.243, 9.252, 19.067], [-13.74, 8.043, 18.996], [-12.737, 5.097, 19.199], [-11.896, 10.004, 19.162], [-16.325, 8.486, 19.192], [-15.41, 5.872, 19.12], [-14.534, 10.618, 19.182], [-18.031, 6.554, 19.168], [-17.15, 3.807, 19.11], [-12.156, 8.335, 21.132], [-11.272, 5.632, 21.186], [-10.367, 10.352, 21.18], [-14.788, 9.01, 21.17], [-13.921, 6.357, 21.148], [-13.018, 3.556, 21.202], [-17.446, 9.707, 21.146], [-16.546, 6.948, 21.168], [-15.679, 4.295, 21.165], [-9.506, 7.678, 21.156], [-18.312, 4.936, 21.179], [-10.996, 7.209, 23.262], [-10.114, 4.495, 23.262], [-9.232, 9.244, 23.262], [-13.643, 7.887, 23.262], [-12.761, 5.173, 23.262], [-11.879, 9.922, 23.262], [-16.29, 8.566, 23.262], [-15.408, 5.852, 23.262], [-14.525, 10.601, 23.262], [-18.054, 6.53, 23.262], [-17.172, 3.816, 23.262], [-12.173, 8.339, 25.39], [-11.29, 5.626, 25.39], [-10.408, 10.375, 25.39], [-14.82, 9.018, 25.39], [-13.937, 6.304, 25.39], [-13.055, 3.59, 25.39], [-17.466, 9.696, 25.39], [-16.584, 6.982, 25.39], [-15.702, 4.269, 25.39], [-9.526, 7.661, 25.39], [-18.348, 4.947, 25.39]]}, "run_times": ["search of a film's placings with PET-MAD (108 atoms): 108 s on 16 vCPUs (AMD EPYC).", "r²SCAN+rVV10 relaxation of a slab, 5 runs (44 to 108 atoms): 76 to 423 s each on 16 vCPUs (AMD EPYC, Intel Xeon).", "r²SCAN+rVV10 levels of a slab (108 atoms): 71 s on 16 vCPUs (AMD EPYC)."]}